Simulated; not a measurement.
{"formula": "FrMnInF6", "space_group": "Imma", "property": "effective masses", "method": {"name": "r²SCAN+U without spin–orbit coupling or phonons, as the bare bands' conductivity masses, averaged over each edge's carriers at 300 K", "program": "The DFT code and BoltzTraP2 26.3.1"}, "notes": ["A carrier's mass is the harmonic mean over directions.", "The distance to the next band is the least at one k-point, among the states within 0.1 eV of the edge.", "The moments are held in their order, which a real crystal may have lost at 300 K. Another order, even of nearly the same energy, can halve or double a heavy mass.", "Values are capped at 50 mₑ. A heavier mass is only rough, and the interpolation's noise can make it far too light.", "These masses can depend strongly on the U, and with the same U two codes differed by a quarter in one of our tests. Real carriers in such a crystal may hop as small polarons, which are left out.", "Coordinates of k are in the reciprocal axes of the conventional cell.", "The remaining notes are on the crystal's structure and ground state.", "Nearly all the compounds of Fr from which the hull is built are copies of like elements' compounds, so a missing competing phase is likelier than usual.", "In our tests on five chlorides and bromides, the gap in r²SCAN with a U was up to 1.5 eV too narrow. We have tested no fluoride, whose gap may be several eV too narrow.", "r²SCAN+U can choose the wrong magnetic order, or give one to a crystal that really has none."], "caution": "Some of these results are doubtful; see the notes after them.", "values": {"electron_mass_mₑ": 0.55, "electron_masses_by_direction_mₑ": {"along b": 0.53, "along a": 0.54, "along c": 0.57}, "electron_density_of_states_mass_mₑ": 0.54, "effective_density_of_conduction_states_at_300_K_per_cm3": 1e+19, "conduction_bottom_at": "Γ", "distance_to_the_next_conduction_band_of_its_spin_eV": 2.6, "hole_mass_mₑ": 32, "hole_masses_by_direction_mₑ": {"along a": 15, "along b": "over 50", "along c": "over 50"}, "hole_density_of_states_mass_mₑ": 18, "effective_density_of_valence_states_at_300_K_per_cm3": 1.8e+21, "valence_top_at": "near k = (0.5, 0.25, 0.5)", "distance_to_the_next_valence_band_of_its_spin_eV": 0.36}, "structure": {"cell": {"a": 7.654, "b": 7.866, "c": 11.031}, "sites": [["Fr", "4e", 0, 0.25, 0.6048], ["Mn", "4c", 0.25, 0.25, 0.25], ["In", "4a", 0, 0, 0], ["F", "4e", 0, 0.25, 0.3186], ["F", "4e", 0, 0.25, 0.9303], ["F", "16j", 0.1963, 0.0539, 0.1216]], "relaxed_in": "r²SCAN+U (U = 1.7 eV on Mn)", "starting_structure": "a guess, made by putting other elements into another crystal's structure, with its cell estimated from like compounds, by learned potentials and a fit to DFT's volumes"}, "ground_state": {"method": "r²SCAN+U", "program": "dft", "energy_above_hull_meV_per_atom": 0, "magnetic_order": "antiferromagnetic"}, "notes_on_the_results": {"notes": ["Holes, whose edge lies at a point near k = (0.5, 0.25, 0.5): 14.7 mₑ along a, 71 along b and 95 along c, with a harmonic mean of 32.5. Their density-of-states mass, with all bands and valleys, is 17.6 mₑ. At the edge's own wavevector, the next band of its spin lies 0.50 eV lower. Among the states within 0.1 eV of the edge, that vertical distance falls to about 0.36 eV."], "on_the_method": {"known_error": "We have no test on magnets or on bands as narrow as its holes', whose masses depend strongly on the functional and the U, and whose real carriers often hop as small polarons."}}, "run_times": {"this_property": ["r²SCAN+U single point with band energies, 6 runs (18 atoms, 5×5×5 k-mesh, spin-polarised): from 40 s (bands at 1 k-point) to 2.8 min (bands at 320 k-points) on 16 vCPUs (Intel Xeon), summing to 10 min.", "BoltzTraP2, band interpolation and Boltzmann transport (18 atoms, 6 bands, 317 irreducible k-points): 6 s on 4 vCPUs (AMD EPYC).", "Together these used 2.7 vCPU-hours."]}}